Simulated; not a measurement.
{"formula": "HgRu2O6", "space_group": "P-31m", "property": "effective masses", "method": {"name": "r²SCAN without spin–orbit coupling or phonons, as the bare bands' conductivity masses, averaged over each edge's carriers at 300 K", "program": "The DFT code and BoltzTraP2 26.3.1"}, "notes": ["A carrier's mass is the harmonic mean over directions.", "The distance to the next band is the least at one k-point, among the states within 0.1 eV of the edge.", "The masses are averaged over magnetic domains.", "Spin–orbit coupling on its heavy atoms can change the masses markedly.", "The moments are held in their order, which a real crystal may have lost at 300 K. Another order, even of nearly the same energy, can halve or double a heavy mass.", "The magnetic cell is 4 times as large as the crystal's primitive cell. That folds the bands, so the next band can be the same one, brought from another wavevector.", "The remaining notes are on the crystal's structure and ground state.", "The magnetic orders were compared without spin–orbit coupling, which is strong on Ru, and can change which is lowest.", "r²SCAN can choose the wrong magnetic order, or give one to a crystal that really has none."], "caution": "Some of these results are doubtful; see the notes after them.", "structure": {"cell": {"a": 5.19, "c": 4.791}, "sites": [["Hg", "1a", 0, 0, 0], ["Ru", "2d", "1/3", "2/3", 0.5], ["O", "6k", 0.3733, 0, 0.2811]], "relaxed_in": "r²SCAN", "starting_structure": "a calculated one from the Alexandria database"}, "values": {"electron_mass_mₑ": 3.3, "electron_masses_by_direction_mₑ": {"in the ab plane": 2.5, "along c": 9.7}, "electron_density_of_states_mass_mₑ": 7.4, "effective_density_of_conduction_states_at_300_K_per_cm3": 5e+20, "distance_to_the_next_conduction_band_of_its_spin_eV": 0.0, "hole_mass_mₑ": 1.2, "hole_masses_by_direction_mₑ": {"in the ab plane": 1.0, "along c": 1.8}, "hole_density_of_states_mass_mₑ": 1.8, "effective_density_of_valence_states_at_300_K_per_cm3": 6.1e+19, "distance_to_the_next_valence_band_of_its_spin_eV": 0.2}, "ground_state": {"method": "r²SCAN", "program": "dft", "energy_above_hull_meV_per_atom": 36, "magnetic_order": "antiferromagnetic"}, "notes_on_the_results": {"notes": ["The gap of these bands, 0.36 eV, is well under HSE06's, 1.43, but HSE06 can overstate the gaps of such compounds, so either may be the nearer.", "The real crystal may be a metal, without these band edges.", "The remaining notes are on the crystal's structure and ground state.", "In its magnetic order, a distortion strains the crystal by up to 0.8% and shifts atoms by up to 0.05 Å, which is averaged out in the structure that is given.", "The ground state's band edges weren't searched for again with spin–orbit coupling, so its gap with that may be too wide.", "Without a U, the gap in r²SCAN of a compound with moments on an open d shell can be several times too narrow."], "on_the_method": {"known_error": "We have no test on magnets or on bands as narrow as its electrons', whose masses depend strongly on the functional, and whose real carriers often hop as small polarons."}}, "run_times": {"this_property": ["r²SCAN single point with band energies, 7 runs (36 atoms, 128 k-points, spin-polarised): from 42 s (bands at 2 k-points) to 4.1 min (bands at 320 k-points) on 16 vCPUs, summing to 13 min.", "BoltzTraP2, band interpolation and Boltzmann transport (36 atoms, 20 bands, 629 irreducible k-points): 23 s on 4 vCPUs (AMD EPYC).", "Together these used 3.4 vCPU-hours."]}}